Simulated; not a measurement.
{"formula": "NaAlTeS", "space_group": "Cc", "property": "effective masses", "method": {"name": "r²SCAN+rVV10 without spin–orbit coupling or phonons, as the bare bands' conductivity masses, averaged over each edge's carriers at 300 K", "program": "The DFT code and BoltzTraP2 26.3.1", "known_error": "In our tests against HSE06 with spin–orbit coupling, r²SCAN's mean masses were 8% off for the electrons of 12 semiconductors and 13% off for the holes of nine, which were mostly too light."}, "notes": ["A carrier's mass is the harmonic mean over directions.", "The distance to the next band is the least at one k-point, among the states within 0.1 eV of the edge.", "Spin–orbit coupling on its heavy atoms can change the masses markedly.", "Coordinates of k are in the reciprocal axes of the conventional cell.", "The remaining notes are on the crystal's structure and ground state.", "The gap in r²SCAN+rVV10 is typically 20 to 30% too narrow, by our tests."], "values": {"electron_mass_mₑ": 0.28, "electron_masses_by_direction_mₑ": {"at 10° from c": 0.29, "across that direction": 0.28}, "electron_density_of_states_mass_mₑ": 0.28, "effective_density_of_conduction_states_at_300_K_per_cm3": 3.7e+18, "conduction_bottom_at": "Γ", "distance_to_the_next_conduction_band_eV": 0.04, "hole_mass_mₑ": 1.7, "hole_masses_by_direction_mₑ": {"along b": 1.0, "at 8° from c": 2.4, "at 8° from the normal to the bc plane": 2.7}, "hole_density_of_states_mass_mₑ": 4.3, "effective_density_of_valence_states_at_300_K_per_cm3": 2.2e+20, "valence_top_at": "zone-boundary point k = (0, 1, 0)", "distance_to_the_next_valence_band_eV": 0.18}, "structure": {"cell": {"a": 9.289, "b": 9.809, "c": 6.311, "beta": 131.45}, "sites": [["Na", "4a", 0, 0.1434, 0], ["Al", "4a", 0.0272, 0.3913, 0.4533], ["Te", "4a", 0.1652, 0.152, 0.6925], ["S", "4a", 0.1122, 0.4122, 0.1933]], "relaxed_in": "r²SCAN+rVV10", "starting_structure": "a calculated one from the Open Quantum Materials Database"}, "ground_state": {"method": "r²SCAN+rVV10", "program": "dft", "energy_above_hull_meV_per_atom": 14, "magnetic_order": "none"}, "run_times": {"this_property": ["r²SCAN+rVV10 single point with band energies, 5 runs (8 atoms, 48 k-points): from 7 s (bands at 266 k-points) to 13 s (bands at 320 k-points) on 16 vCPUs, summing to 48 s.", "BoltzTraP2, band interpolation and Boltzmann transport (8 atoms, 4 bands, 602 irreducible k-points): 7 s on 4 vCPUs (Intel Xeon).", "Together these used 13 vCPU-minutes."]}}